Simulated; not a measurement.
{"formula": "Sc2Co4Ga3", "space_group": "Cmce", "property": "magnetic ground state among collinear orders", "method": {"name": "r²SCAN", "program": "dft", "known_error": "On metals of V to Ni other than oxides and halides in our tests, it told rightly whether a magnet has a net moment or is an antiferromagnet in 82 of 96, made strong magnets' net moments 14% too large on average, and gave moments to 13 of 22 that have no magnetic order. Its competing phases and elements may have used any of our builds. Put on one zero, their energies agreed within 0.13 meV per atom in nine of ten, but about one magnetic run in fifty ended in another state."}, "notes": ["The moments are spins alone, and a site's is that within a sphere whose radius is about 0.4 of its atom's shortest bond.", "A label such as Co1 counts that element's sites, in the structure's order.", "r²SCAN puts the magnetic metals Cr, Fe and Co too low in energy beside many of their compounds, so one that has been made can seem unstable, most of all where that element is among its competing phases.", "Plain r²SCAN's moments in the antiferromagnetic metals that we tested were about right where the measured ones are large, but 1 to 2 μB too high where those are about 2 μB or less. Plain r²SCAN also gives moments, small or large, to many metals that have no magnetic order."], "caution": "Some of these results are doubtful; see the notes after them.", "structure": {"cell": {"a": 5.118, "b": 14.743, "c": 6.872}, "sites": [["Sc", "8f", 0, 0.0984, 0.4079], ["Co", "8e", 0.25, 0.4209, 0.25], ["Co", "8f", 0, 0.167, -0.0036], ["Ga", "4a", 0, 0, 0], ["Ga", "8e", 0.25, 0.2534, 0.25]], "relaxed_in": "r²SCAN", "starting_structure": "a calculated one from the Alexandria database"}, "values": {"magnetic_order": "antiferromagnetic", "kind_of_order_is_decided_in_this_method": false, "net_moment_μB_per_formula_unit": 0.0, "site_moments_μB": {"Sc": [0.18, -0.18, 0.1, -0.1], "Co1": [1.41, -1.41], "Co2": [1.26, -1.26]}, "list_of_orders": [{"order": "the ground state's order (spins opposed in none of the Co1–Co2 pairs at 2.49 Å, half of the Co2–Co2 pairs at 3.52 Å and half of the Co1–Co1 pairs at 4.15 Å)", "energy_meV_per_magnetic_atom": -2.0}, {"order": "parallel spins", "energy_meV_per_magnetic_atom": 0}, {"order": "spins opposed in none of the Co1–Co2 pairs at 2.49 Å, all of the Co2–Co2 pairs at 3.52 Å and none of the Co1–Co1 pairs at 4.15 Å", "energy_meV_per_magnetic_atom": 4.9}, {"order": "spins opposed in all of the Co1–Co2 pairs at 2.49 Å, none of the Co2–Co2 pairs at 3.52 Å and all of the Co1–Co1 pairs at 4.15 Å (1.0 μB on Co)", "energy_meV_per_magnetic_atom": 108}]}, "ground_state": {"method": "r²SCAN", "program": "dft", "energy_above_hull_meV_per_atom": 80}, "notes_on_the_results": {"notes": ["By their coarse meshes of k-points, the list's energies can be several meV off.", "The magnetic order is undecided, since the lowest states are too close to rank with confidence. One of them has a net moment of 3.7 μB per formula unit, and the values are for another. Spins are parallel out to 2.56 Å, and opposed in half of the Co2–Co2 pairs at 3.54 Å and in half of the Co1–Co1 pairs at 4.15 Å.", "This is the lowest state found from 44 collinear starts. The list's distances and energies, per Co, are from rougher runs with fewer k-points, on the structure relaxed from parallel spins. With the two compared states relaxed and with the full k-points, this state lies 3.1 meV per Co below parallel spins. The list leaves out further states, from +5.0 up.", "In its magnetic order, a distortion strains the crystal by up to 0.3%, which is averaged out in the structure that is given."]}}